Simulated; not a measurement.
{"series": "Loss of C6H6 from Ru(C6H6)Z (Z neutral) as a neutral molecule, in the gas", "what_changes": "the ligand Z, which stays", "about": "These values are gathered from the members' own records, and the series may have further members that aren't given here. A pair of members is compared in the methods that have both. The methods disagree on it if two put it in opposite orders, each by more than any stated margin, and it's otherwise too close to tell if one is within that margin. Signs are counted likewise. A percentage is null where the mean size is within the margin. Agreement between methods doesn't show that they're right.", "quantities": [{"quantity": "the reaction's enthalpy at 298 K, in kJ/mol", "methods_and_checks": ["Single points, in Gaussian bases, on PBE0-D3(BJ) structures, with shared vibrational and spin–orbit terms. CCSD(T) is in a triple-zeta basis, with MP2's correction to quadruple zeta. A member may never have been made. The check that follows covers only the members that are marked as within it. On 25 measured binding enthalpies of neutral ligands (mostly CO on transition metals, and amines and ethers on group 13), ωB97M-V is off by a mean of 13 kJ/mol (12%), and misses the marks that were set beforehand."], "members": [{"member": "Ru(C6H6)(cod) (Z = cod, 1,5-cyclooctadiene)", "note": "ωB97M-V's reaction energy is 25 kJ/mol below CCSD(T)'s 281 (both electronic), so the main value is unsure. Its own record has more doubts.", "ωB97M-V": 248.2, "PBE0-D3(BJ)": 236.7, "r²SCAN-D4": 241.7, "ωB97M(2)": 298.7, "CCSD(T)": 273.5}, {"member": "Ru(C6H6)(chd) (Z = chd, 1,3-cyclohexadiene)", "note": "ωB97M-V's reaction energy is 33 kJ/mol below CCSD(T)'s 338 (both electronic), so the main value is unsure. Its own record has more doubts.", "ωB97M-V": 298.6, "PBE0-D3(BJ)": 298.7, "r²SCAN-D4": 307.2, "ωB97M(2)": 354.4, "CCSD(T)": 331.3}, {"member": "Ru(C6H6)(C4H6) (Z = C4H6, butadiene)", "note": "ωB97M-V's reaction energy is 35 kJ/mol below CCSD(T)'s 336 (both electronic), so the main value is unsure. Its own record has more doubts.", "ωB97M-V": 293.9, "PBE0-D3(BJ)": 295.8, "r²SCAN-D4": 305.0, "ωB97M(2)": 351.5, "CCSD(T)": 328.9}, {"member": "Ru(C6H6)(dmbd) (Z = dmbd, 2,3-dimethylbutadiene)", "note": "ωB97M-V's reaction energy is 34 kJ/mol below CCSD(T)'s 336 (both electronic), so the main value is unsure. Its own record has more doubts.", "ωB97M-V": 296.2, "PBE0-D3(BJ)": 295.1, "r²SCAN-D4": 303.3, "ωB97M(2)": 352.4, "CCSD(T)": 329.7}], "agreement": {"margin": 4.0, "all methods": {"on_each_member's_sign": {"agree": 4, "disagree": 0}, "on_each_pair's_order": {"agree": 3, "disagree": 0, "too_close_to_tell": 3}}, "PBE0-D3(BJ) against ωB97M-V": {"on_each_member's_sign": {"agree": 4, "disagree": 0}, "on_each_pair's_order": {"agree": 3, "disagree": 0, "too_close_to_tell": 3}, "mean_difference": -2.65, "mean_absolute_difference_as_percent_of_the_mean_size": 1.3, "mean_absolute_difference_in_changes_between_members_as_percent_of_their_mean_size": 27.0}, "r²SCAN-D4 against ωB97M-V": {"on_each_member's_sign": {"agree": 4, "disagree": 0}, "on_each_pair's_order": {"agree": 3, "disagree": 0, "too_close_to_tell": 3}, "mean_difference": 5.08, "mean_absolute_difference_as_percent_of_the_mean_size": 2.9, "mean_absolute_difference_in_changes_between_members_as_percent_of_their_mean_size": 35.4}, "ωB97M(2) against ωB97M-V": {"on_each_member's_sign": {"agree": 4, "disagree": 0}, "on_each_pair's_order": {"agree": 3, "disagree": 0, "too_close_to_tell": 3}, "mean_difference": 55.0, "mean_absolute_difference_as_percent_of_the_mean_size": 19.4, "mean_absolute_difference_in_changes_between_members_as_percent_of_their_mean_size": 14.1}, "CCSD(T) against ωB97M-V": {"on_each_member's_sign": {"agree": 4, "disagree": 0}, "on_each_pair's_order": {"agree": 3, "disagree": 0, "too_close_to_tell": 3}, "mean_difference": 31.6, "mean_absolute_difference_as_percent_of_the_mean_size": 11.1, "mean_absolute_difference_in_changes_between_members_as_percent_of_their_mean_size": 19.5}}}]}